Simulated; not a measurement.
{"formula": "Ca3HfZr2N6", "space_group": "C2/m", "property": "Seebeck coefficient against doping and temperature", "of": {"carriers": "holes"}, "method": {"name": "Boltzmann equation at a constant relaxation time, on r²SCAN's bands with spin–orbit coupling", "program": "The DFT code and BoltzTraP2 26.3.1", "known_error": "In our tests on 18 doped crystals with gaps under 1 eV in r²SCAN, it missed 76 measured coefficients by 24 μV/K in the median, and nine in ten by under 100."}, "notes": ["BoltzTraP2 interpolated the bands from 389 k-points that symmetry leaves distinct, and misses further points near the edges by about 2 meV.", "Each mass is that of one parabolic band with as many holes and the same conductivity or Seebeck coefficient. Those are of the holes alone, and count the undoped crystal's own among them.", "The values without an axis are for grains of all orientations side by side. In so low a symmetry the axes are the conductivity's principal ones, which are found anew at each doping and temperature.", "While one sign of carrier conducts, the coefficient depends on how the relaxation time changes with energy, and not on its length. The second set of values has scattering in proportion to the density of states, which in doped crystals missed measurements by more, nearly always falling short, and sometimes had the wrong sign.", "Doping only moves the Fermi level in the static crystal's bands, which is crude at 10²¹ per cm³. Phonon drag and polarons are left out, and whether the crystal can be so doped or so heated isn't calculated."], "caution": "Some of these results are doubtful; see the notes after them.", "values": {"net_doping_per_cm3": [1e+18, 1e+19, 1e+20, 1e+21], "seebeck_coefficient_microvolt_per_K": {"300 K": [450, 262, 112, 38], "600 K": [564, 369, 188, 76], "900 K": [224, 430, 251, 117]}, "seebeck_coefficient_with_scattering_by_density_of_states_microvolt_per_K": {"300 K": [356, 176, 62, -2], "600 K": [475, 283, 116, 5], "900 K": [166, 338, 162, 22]}, "seebeck_coefficient_by_axis_microvolt_per_K": {"best conducting": {"300 K": [449, 261, 113, 33], "600 K": [562, 367, 186, 71], "900 K": [267, 427, 246, 113]}, "second": {"300 K": [451, 264, 110, 33], "600 K": [563, 368, 186, 69], "900 K": [266, 426, 244, 107]}, "third": {"300 K": [450, 261, 111, 52], "600 K": [569, 376, 199, 96], "900 K": [90, 444, 272, 138]}}, "conductivity_over_relaxation_time_1e18_per_ohm_m_s": {"300 K": [0.051, 0.5, 4.7, 32], "600 K": [0.046, 0.46, 4.3, 31], "900 K": [0.071, 0.4, 3.8, 29]}, "conductivity_over_relaxation_time_by_axis_1e18_per_ohm_m_s": {"best conducting": {"300 K": [0.063, 0.61, 5.8, 37], "600 K": [0.056, 0.55, 5.3, 36], "900 K": [0.081, 0.48, 4.6, 33]}, "second": {"300 K": [0.061, 0.6, 5.8, 37], "600 K": [0.056, 0.55, 5.2, 35], "900 K": [0.081, 0.48, 4.6, 33]}, "third": {"300 K": [0.029, 0.28, 2.6, 23], "600 K": [0.026, 0.26, 2.5, 23], "900 K": [0.051, 0.25, 2.4, 21]}}, "undoped_seebeck_coefficient_microvolt_per_K": {"600 K": -268, "900 K": -219}, "undoped_seebeck_coefficient_with_scattering_by_density_of_states_microvolt_per_K": {"600 K": -209, "900 K": -221}, "undoped_seebeck_coefficient_by_axis_microvolt_per_K": {"best conducting": {"600 K": -193, "900 K": -168}, "second": {"600 K": -191, "900 K": -168}, "third": {"600 K": -468, "900 K": -346}}, "undoped_conductivity_over_relaxation_time_1e18_per_ohm_m_s": {"600 K": 0.0026, "900 K": 0.068}, "undoped_conductivity_over_relaxation_time_by_axis_1e18_per_ohm_m_s": {"best conducting": {"600 K": 0.0028, "900 K": 0.073}, "second": {"600 K": 0.0028, "900 K": 0.073}, "third": {"600 K": 0.0021, "900 K": 0.058}}, "undoped_carriers_of_each_sign_per_cm3": {"600 K": 2e+16, "900 K": 5.6e+17}, "fermi_level_below_the_valence_band_top_eV": {"300 K": [-0.06, 0.0, 0.1, 0.34], "600 K": [-0.19, -0.07, 0.07, 0.32], "900 K": [-0.34, -0.18, 0.02, 0.29]}, "conductivity_mass_in_electron_masses": {"300 K": [0.55, 0.56, 0.6, 0.87], "600 K": [0.62, 0.62, 0.65, 0.9], "900 K": [0.7, 0.71, 0.73, 0.97]}, "seebeck_mass_in_electron_masses": {"300 K": [0.71, 0.75, 0.89, 1.3], "600 K": [0.87, 0.88, 0.93, 1.3], "900 K": [1.0, 1.0, 1.1, 1.5]}, "highest_power_factor_over_relaxation_time_1e10_W_per_m_K2_s": {"300 K": 5.9, "600 K": 18, "900 K": 40}, "doping_at_that_power_factor_per_cm3": {"300 K": 9e+19, "600 K": 1e+21, "900 K": 1e+21}, "seebeck_coefficient_at_that_power_factor_microvolt_per_K": {"300 K": 116, "600 K": 76, "900 K": 117}, "with_a_coefficient_of_at_least_100_microvolt_per_K": {"highest_power_factor_over_relaxation_time_1e10_W_per_m_K2_s": {"600 K": 17}, "doping_at_that_power_factor_per_cm3": {"600 K": 3e+20}, "seebeck_coefficient_at_that_power_factor_microvolt_per_K": {"600 K": 117}}, "gap_of_these_bands_eV": 0.81}, "structure": {"cell": {"a": 14.691, "b": 3.3, "c": 6.767, "beta": 105.31}, "sites": [["Ca", "2a", 0, 0, 0], ["Ca", "4i", 0.3335, 0, 0.6664], ["Hf", "2c", 0, 0, 0.5], ["Zr", "4i", 0.3337, 0, 0.1672], ["N", "4i", 0.1578, 0, 0.6016], ["N", "4i", 0.1744, 0, 0.0638], ["N", "4i", 0.4927, 0, 0.2718]], "relaxed_in": "r²SCAN", "starting_structure": "a calculated one from the Alexandria database"}, "ground_state": {"method": "r²SCAN", "program": "dft", "energy_above_hull_meV_per_atom": 1, "magnetic_order": "none"}, "notes_on_the_results": {"notes": ["The undoped crystal's own electrons and holes change the coefficient by 10 μV/K or more up to 10¹⁸ per cm³ at 900 K, and the second set's often at heavier doping and lower temperature too. Those values hang on the gap, and on giving electrons and holes the same relaxation time. r²SCAN usually makes a gap too narrow. HSE06 gives these bands a gap of 1.38 eV.", "The bands have a gap of 0.81 eV, against a gap of 0.83 eV without spin–orbit coupling.", "Within 0.3 eV of their top, the valence bands have maxima at Γ (one valley), at Γ (one valley, 0.05 eV lower) and at Γ (one valley, 0.28 eV lower).", "The undoped values hang on the gap, and the coefficient above all on the assumption that electrons and holes have the same relaxation time. At 600 K they hold only for a perfect crystal, since a real one's defects can outnumber so few carriers. At 300 K the gap is too wide for the sums to give them.", "The highest power factor is sought among the dopings of 10¹⁷ to 10²¹ per cm³ that give the coefficient the carriers' own sign, and leave the Fermi level within 0.5 eV of the gap. At 600 and 900 K it is still rising at one of those limits. At 600 K its coefficient is under 100 μV/K in size, so the carriers' own conduction of heat would leave a poor thermoelectric.", "The remaining notes are on the crystal's structure and ground state.", "At its size, the gap in r²SCAN is typically 20 to 40% too narrow, by our tests, and can be under half the real one."]}, "run_times": {"this_property": ["r²SCAN+SOC single point with band energies, 3 runs (12 atoms, 135 k-points): from 25 s (bands at 85 k-points) to 52 s (bands at 166 k-points) on 16 vCPUs, summing to 1.9 min.", "BoltzTraP2, band interpolation and Boltzmann transport (12 atoms, 9 bands, 389 irreducible k-points): 9 s on 4 vCPUs (Intel Xeon).", "BoltzTraP2, band interpolation and search for valleys (12 atoms, 9 bands, 389 irreducible k-points): 6 s on 4 vCPUs (Intel Xeon).", "Together these used 31 vCPU-minutes."]}}